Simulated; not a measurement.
{"formula": "Rb3CdMn2Cl9", "space_group": "P-3m1", "property": "orbital make-up of the electronic states", "method": {"name": "r²SCAN+U+rVV10 (U = 1.7 eV on Mn), with Löwdin's projections of the states", "program": "our DFT code", "known_error": "In our tests on eleven compounds of Cr to Ni, VASP's U, which acts on other orbitals than our DFT code's, gave the d states 1 to 9 points more of the valence edge, in one made the lowest empty state another band's, and moved the d states' centre up by up to 0.4 eV and the anion's p down by up to 0.6 in the five where those were compared, while another choice of orbitals often changes a share by 10 to 60% of itself."}, "notes": ["Our DFT code projects the states on free atoms' orbitals, made orthogonal by Löwdin's method, and our own script averages over energy, so counts and shares are approximate.", "A shell's centre is the mean energy of the middle 80% of its filled states, over all its element's atoms, and its marks are the means around their 10% and 90% points. Its count includes its share of the bonds, so a formally empty shell has one too.", "In our tests against measurement (in arXiv:1505.05245 and arXiv:2007.11150), r²SCAN put the d states of Zn and Cd 1.6 to 3.2 eV too high.", "Energies are from the valence-band top, and states are counted down to −12 eV, or −17 for Rb 4p, Cd 4d and Cl 3p. A shell may have gaps between its marks, so its centre is a mean and needn't be a level. Weight in a distant band can pull a mark far out, and the centre too.", "The U lowers the filled states of the shell that it acts on and raises the empty ones, so these figures depend on its size.", "The shares of the highest filled and the lowest empty state are means over any states that are degenerate with them. Those within 0.3 eV can differ, since a flatter band nearby can outweigh that state.", "These states are calculated without spin–orbit coupling, which would split Rb 4p.", "The remaining notes are on the crystal's structure and ground state.", "In our tests on five chlorides and bromides, the gap in r²SCAN with a U was up to 1.5 eV too narrow.", "r²SCAN+U+rVV10 can choose the wrong magnetic order, or give one to a crystal that really has none."], "caution": "Some of these results are doubtful; see the notes after them.", "structure": {"cell": {"a": 7.185, "c": 8.801}, "sites": [["Rb", "1a", 0, 0, 0], ["Rb", "2d", "1/3", "2/3", 0.3337], ["Cd", "1b", 0, 0, 0.5], ["Mn", "2d", "1/3", "2/3", 0.8374], ["Cl", "3e", 0.5, 0, 0], ["Cl", "6i", 0.1696, 0.8304, 0.6708]], "relaxed_in": "r²SCAN+U+rVV10 (U = 1.7 eV on Mn)", "starting_structure": "a calculated one from the Alexandria database"}, "values": {"filled_shells": {"Rb 4p": {"electrons_per_atom": 6.0, "centre_eV": -9.15, "lower_mark_eV": -9.2, "upper_mark_eV": -9.1}, "Cd 4d": {"electrons_per_atom": 10.0, "centre_eV": -7.17, "lower_mark_eV": -7.3, "upper_mark_eV": -6.4}, "Mn 3d": {"electrons_per_atom": 5.2, "centre_eV": -2.57, "lower_mark_eV": -3.9, "upper_mark_eV": -0.5}, "Cl 3p": {"electrons_per_atom": 5.7, "centre_eV": -1.89, "lower_mark_eV": -3.8, "upper_mark_eV": -0.8}}, "shares_within_0.3_eV_of_the_valence_band_top_percent": {"Cl 3p": 62, "Mn 3d": 34, "Cd 4d": 2, "the rest": 3}, "shares_within_0.3_eV_of_the_conduction_band_bottom_percent": {"Cl 3p": 7, "Mn 3d": 1, "the rest": 92}, "shares_of_the_highest_filled_state_percent": {"Cl 3p": 65, "Mn 3d": 32, "Cd 4d": 2, "the rest": 2}, "shares_of_the_lowest_empty_state_percent": {"Cl 3p": 4, "the rest": 96}}, "ground_state": {"method": "r²SCAN+U+rVV10", "program": "our DFT code", "energy_above_hull_meV_per_atom": 7, "magnetic_order": "antiferromagnetic"}, "notes_on_the_results": {"notes": ["The highest energy at which Rb 4p holds most of the states is −9.10 eV, and the next band begins 1.70 eV above that.", "The rest of the states lies in shells that aren't named, such as most elements' outer s, or in no orbital, as between the atoms. At the conduction-band bottom it is so large that the named shells are a poor description. Most metals' empty p shells aren't projected on, so their neighbours' counts and shares take in part of that weight."]}, "run_times": {"this_property": ["Our DFT code, r²SCAN+U+rVV10 single point with density of states (15 atoms, 48 k-points, 567-point k-mesh for the density of states, spin-polarised): 1.8 min on 16 vCPUs (Intel Xeon)."]}}